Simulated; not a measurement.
{"material": "Pt₂Sn₃ on AlN(0001)", "family": "contacts to nitride semiconductors", "design": {"semiconductor": "AlN", "face": "(0001)", "contact": "Pt2Sn3"}, "name": "Pt₂Sn₃ on AlN(0001)", "semiconductor": "AlN", "semiconductor_face": "(0001)", "contact": "Pt2Sn3", "contact_structure": "relaxed from COD 1522860", "contact_space_group": "P6_3/mmc", "spin": "none, so any magnetic order is left out", "terminating_element": null, "segregated_element": null, "method": "Periodic cells of alternating semiconductor and contact, each with two interfaces and its own orientation of the contact, which takes the strain. The learned potential PET-MAD chose each cell's endings and arrangement. Our DFT code then relaxed all but the semiconductor's middle in r²SCAN (PAW, 480 eV). A barrier joins r²SCAN's Fermi level to the bulk's HSE06 band edges through the electrostatic potential in that middle, with spin–orbit coupling in the valence edge. It is the named face's, and the interface energy is the mean of that face's and the opposite one's. The interface energy is against the bulk semiconductor and the strained contact, whose strain energy is the learned potential's, at the chemical potentials given, which are in the middle of any range that is left free, and against the pure element for any added atoms. That with no reservoir has each cell at the potentials that favour it least, of those that the two crystals allow. A relaxation has settled once its forces are under 0.12 eV/Å and the next step promises under 0.03 eV, or once they are under 0.35 eV/Å and two steps have gained under 0.03 eV.", "check_against_measurements": {"summary": "This method failed its comparison with measurements on such contacts. Against published electron barriers of 13 contacts on GaN and AlN, it was 1.16 eV off (root mean square), though studies of n-type and p-type layers differ by more than that among themselves. Within one study, the difference between two contacts was 1.00 eV off, which is worse than the 0.42 eV of predicting none. AlGaN₂, BN, most compounds and interface energies are unchecked. That comparison came before the search was made to favour stoichiometric faces, and a rerun of most of its cases was still worse than predicting none. The calculated gaps of GaN and AlN are 3.15 and 5.61 eV, against a measured 3.43 (Liu et al., MRS Proceedings) and 6.02 (Physical Review B 82, 075208, 2010). So these values are this method's, and aren't known to be a real contact's.", "properties": {}}, "notes": ["on this polar face the barrier is rough, as the potential's slope in the semiconductor's middle is followed in a straight line to the face", "every interface is clean and at 0 K; the search lets the outer 3 to 4 Å of each crystal mix, which for a reactive metal can take up most or all of the contact, as that may be only 11 Å thick", "the search is short and can miss the lowest arrangement, and the barriers have no image lowering or band bending", "the k-mesh is shifted to leave out the zone's centre, so states at a band's very edge aren't sampled; a negative barrier means that the Fermi level lies in the band, and its size is rough", "VASP supplied the band edges' small steps from the k-mesh to the true extrema, and the spin–orbit shift", "in choosing the cells, any more or less N than a stoichiometric face has was priced at whichever end of the semiconductor's range of chemical potentials favours it least", "the search could add or remove outer atoms, so the element that meets the contact needn't be the one that usually ends this face"], "electron_barrier_eV": 2.69, "hole_barrier_eV": 2.92, "hse06_band_gap_eV": 5.61, "interface_energy_J_per_m2": 1.79, "interface_energy_with_no_reservoir_J_per_m2": 2.03, "values_are": "means over the cells", "cells_without_a_result": 0, "barrier_standard_error_eV": 0.19, "barrier_standard_error_is": "from the 0.27 eV by which such a contact's cells usually scatter", "chemical_potentials_against_the_elements_eV": {"Al": -1.63, "N": -1.63, "Pt": -0.73, "Sn": -0.49}, "cells": [{"contact_face": "(0001)", "contact_strains_percent": [-6.0, -6.0], "area_angstrom2": 58.5, "formula": "Al63N63Pt17Sn20", "electron_barrier_eV": 2.81, "hole_barrier_eV": 2.79, "interface_energy_J_per_m2": 1.57, "rough_electron_barrier_at_the_opposite_face_eV": 3.64, "k_mesh": [4, 4, 1], "largest_force_eV_per_angstrom": 0.118, "relaxation_settled": true, "thickest_mixed_layer_angstrom": 0.0, "contact_atoms": 37, "contact_atoms_over_3.6_angstrom_from_the_semiconductors": 21, "structure_from_the_learned_potential": {"lattice_angstrom": [[-1.553, 8.069, 0.0], [-6.212, -5.38, 0.0], [2.467, 2.027, 36.489]], "species": ["Sn", "Sn", "Sn", "Sn", "Pt", "Pt", "Pt", "Pt", "Sn", "Sn", "Sn", "Sn", "N", "N", "N", "N", "N", "N", "N", "Al", "Al", "Al", "Al", "Al", "Al", "Al", "N", "N", "N", "N", "N", "N", "N", "Al", "Al", "Al", "Al", "Al", "Al", "Al", "N", "N", "N", "N", "N", "N", "N", "Al", "Al", "Al", "Al", "Al", "Al", "Al", "N", "N", "N", "N", "N", "N", "N", "Al", "Al", "Al", "Al", "Al", "Al", "Al", "N", "N", "N", "N", "N", "N", "N", "Al", "Al", "Al", "Al", "Al", "Al", "Al", "N", "N", "N", "N", "N", "N", "N", "Al", "Al", "Al", "Al", "Al", "Al", "Al", "N", "N", "N", "N", "N", "N", "N", "Al", "Al", "Al", "Al", "Al", "Al", "Al", "N", "N", "N", "N", "N", "N", "N", "Al", "Al", "Al", "Al", "Al", "Al", "Al", "N", "N", "N", "N", "N", "N", "N", "Al", "Al", "Al", "Al", "Al", "Al", "Al", "Pt", "Pt", "Pt", "Pt", "Pt", "Sn", "Sn", "Sn", "Sn", "Sn", "Sn", "Sn", "Sn", "Pt", "Pt", "Pt", "Pt", "Sn", "Sn", "Sn", "Sn", "Pt", "Pt", "Pt", "Pt"], "cartesian_positions_angstrom": [[-4.061, 1.502, -15.256], [-0.267, 0.21, -15.085], [-3.525, -2.528, -14.987], [-6.918, -0.933, -14.998], [-3.139, 3.597, -13.837], [-0.192, 0.096, -12.461], [-4.411, -2.632, -12.446], [-6.206, -0.238, -12.457], [-3.293, -0.17, -12.418], [-5.239, 2.787, -12.375], [-1.084, 2.63, -12.353], [-2.661, 5.651, -12.3], [-4.695, 2.685, -10.283], [-3.127, -0.003, -10.251], [-1.535, 2.68, -10.245], [-0.02, -0.002, -10.228], [-4.654, -2.698, -10.218], [-6.208, -0.008, -10.216], [-3.068, 5.39, -10.224], [-3.121, 1.796, -9.704], [-4.656, 4.492, -9.694], [-4.678, -0.913, -9.667], [-6.244, 1.772, -9.664], [-6.187, -3.609, -9.647], [-1.558, -0.872, -9.64], [-1.52, 4.473, -9.635], [-3.11, 1.797, -7.798], [-4.649, 4.479, -7.786], [-6.216, 1.791, -7.766], [-4.658, -0.899, -7.761], [-6.209, -3.59, -7.755], [-1.56, -0.894, -7.755], [-1.552, 4.476, -7.752], [-4.66, 2.69, -7.182], [-4.651, -2.692, -7.175], [-3.113, 0.006, -7.174], [-1.556, 2.682, -7.171], [-3.107, 5.377, -7.169], [-6.208, -0.003, -7.166], [-0.0, -0.002, -7.162], [-4.656, -2.692, -5.275], [-6.212, -0.002, -5.27], [-3.107, 0.004, -5.276], [-4.658, 2.688, -5.281], [0.0, -0.003, -5.268], [-1.556, 2.686, -5.274], [-3.107, 5.378, -5.273], [-6.211, -3.587, -4.681], [-1.554, 4.481, -4.68], [-4.658, -0.898, -4.681], [-6.211, 1.792, -4.68], [-1.555, -0.897, -4.68], [-3.108, 1.793, -4.678], [-4.659, 4.481, -4.68], [-6.212, -3.586, -2.781], [-1.553, 4.483, -2.781], [-4.659, -0.897, -2.781], [-6.212, 1.793, -2.781], [-1.553, -0.897, -2.781], [-3.106, 1.793, -2.781], [-4.659, 4.483, -2.781], [-4.659, -2.69, -2.193], [-6.212, 0.0, -2.193], [-3.106, 0.0, -2.193], [-4.659, 2.69, -2.193], [0.0, 0.0, -2.193], [-1.553, 2.69, -2.193], [-3.106, 5.38, -2.193], [-4.659, -2.69, -0.294], [-6.212, 0.0, -0.294], [-3.106, 0.0, -0.294], [-4.659, 2.69, -0.294], [0.0, 0.0, -0.294], [-1.553, 2.69, -0.294], [-3.106, 5.38, -0.294], [-6.212, -3.586, 0.294], [-1.553, 4.483, 0.294], [-4.659, -0.897, 0.294], [-6.212, 1.793, 0.294], [-1.553, -0.897, 0.294], [-3.106, 1.793, 0.294], [-4.659, 4.483, 0.294], [-6.212, -3.586, 2.193], [-1.553, 4.483, 2.193], [-4.659, -0.897, 2.193], [-6.212, 1.793, 2.193], [-1.553, -0.897, 2.193], [-3.106, 1.793, 2.193], [-4.659, 4.483, 2.193], [-4.659, -2.69, 2.781], [-6.212, 0.0, 2.781], [-3.106, 0.0, 2.781], [-4.659, 2.69, 2.781], [0.0, 0.0, 2.781], [-1.553, 2.69, 2.781], [-3.106, 5.38, 2.781], [-4.658, -2.685, 4.694], [-6.217, -0.004, 4.686], [-3.105, -0.002, 4.687], [-4.656, 2.684, 4.694], [-0.008, -0.002, 4.689], [-1.553, 2.695, 4.687], [-3.098, 5.379, 4.682], [-6.217, -3.585, 5.256], [-1.554, 4.484, 5.283], [-4.662, -0.884, 5.269], [-6.218, 1.787, 5.254], [-1.561, -0.905, 5.272], [-3.093, 1.786, 5.266], [-4.648, 4.488, 5.249], [-4.64, 4.488, 7.148], [-6.223, 1.788, 7.159], [-3.079, 1.779, 7.184], [-6.215, -3.584, 7.161], [-1.569, -0.916, 7.19], [-1.556, 4.486, 7.212], [-4.666, -0.87, 7.189], [-4.653, 2.686, 7.666], [-4.648, -2.684, 7.678], [-0.016, -0.004, 7.712], [-1.538, 2.694, 7.773], [-3.11, 5.372, 7.804], [-6.225, 0.014, 7.782], [-3.101, -0.007, 7.781], [-4.648, 2.678, 9.545], [-4.632, -2.681, 9.562], [-0.033, -0.006, 9.615], [-1.508, 2.682, 9.727], [-3.136, 5.353, 9.77], [-6.236, 0.05, 9.747], [-3.102, -0.012, 9.754], [-4.722, 4.412, 10.226], [-3.118, 1.821, 10.22], [-4.692, -0.926, 10.238], [-6.123, -3.599, 10.2], [-6.207, 1.889, 10.202], [-1.556, 4.477, 10.413], [-1.526, -0.907, 10.363], [-3.695, 2.499, 12.526], [-5.218, -1.733, 12.547], [-4.767, -4.533, 12.264], [-1.71, 4.424, 12.953], [-1.012, -0.816, 12.973], [-3.438, 0.016, 13.164], [-0.986, 1.87, 13.188], [-4.288, 5.11, 13.3], [-6.224, 1.034, 13.323], [-0.899, -0.489, 15.818], [-4.756, 0.957, 15.898], [-1.656, 3.674, 15.783], [-3.981, -3.12, 15.924], [-3.925, 3.169, 17.154], [-0.868, 5.84, 17.216], [-3.228, -0.861, 17.168], [-0.145, 1.808, 17.104], [-6.287, 2.745, 18.541], [-3.21, 5.466, 18.587], [-5.583, -1.373, 18.644], [-2.418, 1.352, 18.583], [-3.968, 3.245, 19.967], [-0.886, 5.95, 19.981], [-3.286, -0.88, 20.018], [-0.105, 1.664, 20.048]]}, "structure_relaxed_in_r2scan": {"lattice_angstrom": [[-1.553, 8.069, 0.0], [-6.212, -5.38, 0.0], [2.488, 1.966, 36.533]], "species": ["Sn", "Sn", "Sn", "Sn", "Pt", "Pt", "Pt", "Pt", "Sn", "Sn", "Sn", "Sn", "N", "N", "N", "N", "N", "N", "N", "Al", "Al", "Al", "Al", "Al", "Al", "Al", "N", "N", "N", "N", "N", "N", "N", "Al", "Al", "Al", "Al", "Al", "Al", "Al", "N", "N", "N", "N", "N", "N", "N", "Al", "Al", "Al", "Al", "Al", "Al", "Al", "N", "N", "N", "N", "N", "N", "N", "Al", "Al", "Al", "Al", "Al", "Al", "Al", "N", "N", "N", "N", "N", "N", "N", "Al", "Al", "Al", "Al", "Al", "Al", "Al", "N", "N", "N", "N", "N", "N", "N", "Al", "Al", "Al", "Al", "Al", "Al", "Al", "N", "N", "N", "N", "N", "N", "N", "Al", "Al", "Al", "Al", "Al", "Al", "Al", "N", "N", "N", "N", "N", "N", "N", "Al", "Al", "Al", "Al", "Al", "Al", "Al", "N", "N", "N", "N", "N", "N", "N", "Al", "Al", "Al", "Al", "Al", "Al", "Al", "Pt", "Pt", "Pt", "Pt", "Pt", "Sn", "Sn", "Sn", "Sn", "Sn", "Sn", "Sn", "Sn", "Pt", "Pt", "Pt", "Pt", "Sn", "Sn", "Sn", "Sn", "Pt", "Pt", "Pt", "Pt"], "cartesian_positions_angstrom": [[-4.036, 1.482, -15.307], [-0.224, 0.166, -15.077], [-3.483, -2.56, -14.975], [-6.914, -0.957, -15.023], [-3.119, 3.54, -13.822], [-0.173, 0.077, -12.448], [-4.377, -2.639, -12.434], [-6.26, -0.2, -12.468], [-3.341, -0.153, -12.388], [-5.225, 2.791, -12.36], [-1.06, 2.614, -12.346], [-2.744, 5.657, -12.309], [-4.693, 2.692, -10.259], [-3.131, -0.0, -10.22], [-1.53, 2.682, -10.227], [-0.017, 0.001, -10.182], [-4.653, -2.69, -10.185], [-6.208, -0.002, -10.205], [-3.074, 5.392, -10.205], [-3.117, 1.802, -9.699], [-4.661, 4.499, -9.686], [-4.684, -0.909, -9.659], [-6.244, 1.773, -9.658], [-6.182, -3.605, -9.638], [-1.556, -0.869, -9.636], [-1.52, 4.48, -9.648], [-3.108, 1.8, -7.783], [-4.648, 4.479, -7.767], [-6.213, 1.791, -7.746], [-4.66, -0.896, -7.742], [-6.21, -3.587, -7.733], [-1.562, -0.895, -7.738], [-1.552, 4.478, -7.746], [-4.659, 2.691, -7.18], [-4.65, -2.691, -7.178], [-3.114, 0.007, -7.175], [-1.554, 2.686, -7.172], [-3.106, 5.377, -7.172], [-6.21, -0.002, -7.168], [-0.0, -0.002, -7.168], [-4.655, -2.691, -5.268], [-6.213, -0.001, -5.263], [-3.107, 0.005, -5.268], [-4.657, 2.689, -5.271], [0.0, -0.002, -5.263], [-1.555, 2.688, -5.266], [-3.106, 5.379, -5.266], [-6.21, -3.587, -4.688], [-1.554, 4.482, -4.685], [-4.658, -0.897, -4.687], [-6.211, 1.792, -4.686], [-1.554, -0.896, -4.687], [-3.107, 1.794, -4.683], [-4.658, 4.482, -4.685], [-6.212, -3.586, -2.781], [-1.553, 4.483, -2.781], [-4.659, -0.897, -2.781], [-6.212, 1.793, -2.781], [-1.553, -0.897, -2.781], [-3.106, 1.793, -2.781], [-4.659, 4.483, -2.781], [-4.659, -2.69, -2.193], [-6.212, 0.0, -2.193], [-3.106, 0.0, -2.193], [-4.659, 2.69, -2.193], [0.0, 0.0, -2.193], [-1.553, 2.69, -2.193], [-3.106, 5.38, -2.193], [-4.659, -2.69, -0.294], [-6.212, 0.0, -0.294], [-3.106, 0.0, -0.294], [-4.659, 2.69, -0.294], [0.0, 0.0, -0.294], [-1.553, 2.69, -0.294], [-3.106, 5.38, -0.294], [-6.212, -3.586, 0.294], [-1.553, 4.483, 0.294], [-4.659, -0.897, 0.294], [-6.212, 1.793, 0.294], [-1.553, -0.897, 0.294], [-3.106, 1.793, 0.294], [-4.659, 4.483, 0.294], [-6.212, -3.586, 2.193], [-1.553, 4.483, 2.193], [-4.659, -0.897, 2.193], [-6.212, 1.793, 2.193], [-1.553, -0.897, 2.193], [-3.106, 1.793, 2.193], [-4.659, 4.483, 2.193], [-4.659, -2.69, 2.781], [-6.212, 0.0, 2.781], [-3.106, 0.0, 2.781], [-4.659, 2.69, 2.781], [0.0, 0.0, 2.781], [-1.553, 2.69, 2.781], [-3.106, 5.38, 2.781], [-4.661, -2.679, 4.685], [-6.22, 0.001, 4.68], [-3.109, 0.003, 4.678], [-4.658, 2.689, 4.686], [-0.011, 0.004, 4.682], [-1.558, 2.7, 4.681], [-3.102, 5.384, 4.676], [-6.22, -3.578, 5.258], [-1.558, 4.49, 5.288], [-4.664, -0.878, 5.273], [-6.222, 1.793, 5.256], [-1.566, -0.899, 5.274], [-3.098, 1.79, 5.272], [-4.653, 4.492, 5.253], [-4.652, 4.498, 7.141], [-6.229, 1.8, 7.147], [-3.089, 1.788, 7.176], [-6.222, -3.573, 7.152], [-1.579, -0.902, 7.176], [-1.564, 4.497, 7.204], [-4.672, -0.859, 7.178], [-4.66, 2.696, 7.683], [-4.658, -2.671, 7.693], [-0.024, 0.006, 7.719], [-1.548, 2.701, 7.786], [-3.123, 5.387, 7.809], [-6.228, 0.027, 7.792], [-3.109, 0.003, 7.808], [-4.657, 2.694, 9.545], [-4.65, -2.654, 9.559], [-0.048, 0.007, 9.597], [-1.525, 2.698, 9.711], [-3.155, 5.378, 9.742], [-6.242, 0.071, 9.722], [-3.117, 0.007, 9.753], [-4.738, 4.435, 10.228], [-3.132, 1.835, 10.251], [-4.704, -0.904, 10.274], [-6.141, -3.585, 10.206], [-6.222, 1.91, 10.215], [-1.569, 4.501, 10.373], [-1.535, -0.884, 10.38], [-3.696, 2.48, 12.544], [-5.24, -1.621, 12.578], [-4.838, -4.473, 12.258], [-1.816, 4.572, 12.835], [-0.994, -0.722, 12.97], [-3.43, 0.045, 13.446], [-1.052, 2.013, 13.215], [-4.395, 5.131, 13.299], [-6.196, 1.088, 13.314], [-0.828, -0.577, 15.864], [-4.734, 0.885, 15.977], [-1.591, 3.507, 15.87], [-3.879, -3.221, 16.004], [-3.861, 3.062, 17.209], [-0.812, 5.713, 17.256], [-3.162, -0.947, 17.225], [-0.04, 1.698, 17.209], [-6.22, 2.643, 18.637], [-3.143, 5.401, 18.639], [-5.501, -1.446, 18.73], [-2.353, 1.26, 18.654], [-3.905, 3.164, 20.016], [-0.783, 5.868, 20.063], [-3.217, -0.955, 20.095], [-0.045, 1.587, 20.139]]}}, {"contact_face": "(0001)", "contact_strains_percent": [6.6, 6.6], "area_angstrom2": 75.2, "formula": "Al81N81Pt20Sn32", "electron_barrier_eV": 2.57, "hole_barrier_eV": 3.04, "interface_energy_J_per_m2": 2.01, "rough_electron_barrier_at_the_opposite_face_eV": 3.32, "k_mesh": [4, 4, 1], "largest_force_eV_per_angstrom": 0.027, "relaxation_settled": true, "thickest_mixed_layer_angstrom": 0.0, "contact_atoms": 52, "contact_atoms_over_3.6_angstrom_from_the_semiconductors": 36, "structure_from_the_learned_potential": {"lattice_angstrom": [[9.318, 0.0, 0.0], [-4.659, 8.069, 0.0], [-3.336, 1.453, 38.92]], "species": ["Sn", "Sn", "Sn", "Sn", "Pt", "Pt", "Pt", "Pt", "Sn", "Sn", "Sn", "Sn", "N", "N", "N", "N", "N", "N", "N", "N", "N", "Al", "Al", "Al", "Al", "Al", "Al", "Al", "Al", "Al", "N", "N", "N", "N", "N", "N", "N", "N", "N", "Al", "Al", "Al", "Al", "Al", "Al", "Al", "Al", "Al", "N", "N", "N", "N", "N", "N", "N", "N", "N", "Al", "Al", "Al", "Al", "Al", "Al", "Al", "Al", "Al", "N", "N", "N", "N", "N", "N", "N", "N", "N", "Al", "Al", "Al", "Al", "Al", "Al", "Al", "Al", "Al", "N", "N", "N", "N", "N", "N", "N", "N", "N", "Al", "Al", "Al", "Al", "Al", "Al", "Al", "Al", "Al", "N", "N", "N", "N", "N", "N", "N", "N", "N", "Al", "Al", "Al", "Al", "Al", "Al", "Al", "Al", "Al", "N", "N", "N", "N", "N", "N", "N", "N", "N", "Al", "Al", "Al", "Al", "Al", "Al", "Al", "Al", "Al", "N", "N", "N", "N", "N", "N", "N", "N", "N", "Al", "Al", "Al", "Al", "Al", "Al", "Al", "Al", "Al", "N", "N", "N", "N", "N", "N", "N", "N", "N", "Al", "Al", "Al", "Al", "Al", "Al", "Al", "Al", "Al", "Pt", "Pt", "Pt", "Pt", "Sn", "Sn", "Sn", "Sn", "Sn", "Sn", "Sn", "Sn", "Pt", "Pt", "Pt", "Pt", "Sn", "Sn", "Sn", "Sn", "Sn", "Sn", "Sn", "Sn", "Pt", "Pt", "Pt", "Pt", "Sn", "Sn", "Sn", "Sn", "Pt", "Pt", "Pt", "Pt", "Sn", "Sn", "Sn", "Sn"], "cartesian_positions_angstrom": [[0.001, 8.011, -13.902], [2.282, 4.061, -13.906], [-2.289, 4.055, -13.894], [4.666, 8.072, -13.939], [4.657, 5.395, -13.241], [7.002, 1.33, -13.245], [2.321, 1.338, -13.263], [-0.002, 5.375, -12.756], [4.659, 2.686, -12.438], [0.005, 2.686, -12.036], [2.329, 6.717, -12.035], [-2.328, 6.724, -12.033], [-0.001, 5.376, -10.359], [4.658, 2.684, -10.312], [-1.447, 2.679, -10.266], [1.446, 2.679, -10.262], [1.611, 7.978, -10.265], [-3.062, 5.472, -10.266], [3.059, 5.471, -10.264], [-1.614, 7.979, -10.264], [9.317, -0.004, -10.027], [4.658, 4.555, -9.792], [6.279, 1.751, -9.792], [3.038, 1.751, -9.791], [-1.541, 4.487, -9.721], [-0.001, 7.155, -9.72], [1.54, 4.487, -9.718], [-0.001, 1.724, -9.483], [-3.163, 7.201, -9.482], [3.161, 7.202, -9.483], [4.659, 4.492, -7.851], [6.222, 1.786, -7.851], [3.096, 1.786, -7.85], [1.551, 4.482, -7.799], [0.0, 7.17, -7.8], [-1.552, 4.482, -7.801], [-0.0, 1.802, -7.636], [-3.097, 7.166, -7.636], [3.096, 7.166, -7.636], [4.659, 2.688, -7.257], [-0.0, 5.378, -7.189], [6.192, 0.009, -7.168], [1.571, 2.7, -7.168], [3.105, 5.356, -7.168], [7.746, 2.7, -7.168], [3.125, 0.009, -7.168], [6.213, 5.356, -7.168], [9.317, -0.001, -7.097], [-0.0, -0.001, -5.222], [-1.568, 2.694, -5.271], [-3.108, 5.363, -5.272], [3.118, 0.008, -5.271], [1.568, 2.694, -5.271], [-0.0, 5.378, -5.286], [6.2, 0.008, -5.271], [4.659, 2.689, -5.328], [3.108, 5.363, -5.272], [3.099, 7.168, -4.683], [6.202, 1.797, -4.683], [4.659, 4.471, -4.682], [-3.1, 7.168, -4.683], [-0.0, 1.8, -4.683], [-1.553, 4.482, -4.677], [-0.0, 7.172, -4.678], [3.115, 1.797, -4.682], [1.552, 4.482, -4.678], [3.106, 7.173, -2.781], [6.212, 1.793, -2.781], [4.659, 4.483, -2.781], [-3.106, 7.173, -2.781], [0.0, 1.793, -2.781], [-1.553, 4.483, -2.781], [0.0, 7.173, -2.781], [3.106, 1.793, -2.781], [1.553, 4.483, -2.781], [0.0, 0.0, -2.193], [-1.553, 2.69, -2.193], [-3.106, 5.38, -2.193], [3.106, 0.0, -2.193], [1.553, 2.69, -2.193], [0.0, 5.38, -2.193], [6.212, 0.0, -2.193], [4.659, 2.69, -2.193], [3.106, 5.38, -2.193], [0.0, 0.0, -0.294], [-1.553, 2.69, -0.294], [-3.106, 5.38, -0.294], [3.106, 0.0, -0.294], [1.553, 2.69, -0.294], [0.0, 5.38, -0.294], [6.212, 0.0, -0.294], [4.659, 2.69, -0.294], [3.106, 5.38, -0.294], [3.106, 7.173, 0.294], [6.212, 1.793, 0.294], [4.659, 4.483, 0.294], [-3.106, 7.173, 0.294], [0.0, 1.793, 0.294], [-1.553, 4.483, 0.294], [0.0, 7.173, 0.294], [3.106, 1.793, 0.294], [1.553, 4.483, 0.294], [3.106, 7.173, 2.193], [6.212, 1.793, 2.193], [4.659, 4.483, 2.193], [-3.106, 7.173, 2.193], [0.0, 1.793, 2.193], [-1.553, 4.483, 2.193], [0.0, 7.173, 2.193], [3.106, 1.793, 2.193], [1.553, 4.483, 2.193], [0.0, 0.0, 2.781], [-1.553, 2.69, 2.781], [-3.106, 5.38, 2.781], [3.106, 0.0, 2.781], [1.553, 2.69, 2.781], [0.0, 5.38, 2.781], [6.212, 0.0, 2.781], [4.659, 2.69, 2.781], [3.106, 5.38, 2.781], [-0.006, 0.003, 4.692], [-1.554, 2.69, 4.686], [-3.105, 5.372, 4.69], [3.113, 0.003, 4.691], [1.553, 2.699, 4.69], [0.008, 5.376, 4.692], [6.212, 0.001, 4.686], [4.66, 2.69, 4.687], [3.099, 5.376, 4.69], [3.096, 7.165, 5.261], [6.212, 1.793, 5.264], [4.649, 4.48, 5.26], [-3.105, 7.172, 5.232], [0.002, 1.806, 5.26], [-1.542, 4.479, 5.263], [0.01, 7.166, 5.263], [3.104, 1.804, 5.259], [1.553, 4.483, 5.298], [-3.104, 7.173, 7.131], [4.644, 4.481, 7.171], [3.093, 7.161, 7.174], [0.014, 7.162, 7.177], [-1.535, 4.478, 7.177], [3.102, 1.809, 7.17], [6.213, 1.794, 7.181], [0.005, 1.812, 7.172], [1.554, 4.484, 7.246], [6.213, 5.372, 7.665], [9.31, 0.006, 7.654], [3.114, 0.005, 7.663], [6.214, 0.004, 7.76], [4.658, 2.692, 7.747], [7.764, 2.689, 7.757], [3.117, 5.385, 7.801], [-0.007, 5.386, 7.804], [1.555, 2.681, 7.798], [-3.103, 5.398, 9.563], [-4.647, 8.063, 9.549], [-1.566, 8.06, 9.56], [1.558, 8.081, 9.699], [4.654, 2.692, 9.672], [7.762, 2.682, 9.693], [3.147, 5.398, 9.771], [-0.034, 5.4, 9.774], [1.557, 2.646, 9.767], [-3.11, 7.177, 10.012], [4.737, 4.478, 10.288], [3.146, 7.233, 10.28], [-1.624, 4.478, 10.29], [-0.03, 1.729, 10.278], [-0.031, 7.236, 10.29], [3.147, 1.728, 10.284], [1.556, 4.482, 10.327], [6.193, 1.812, 10.323], [4.063, 0.501, 12.45], [6.248, 4.251, 12.447], [8.544, 0.435, 12.456], [1.582, 4.457, 12.795], [-3.014, 7.095, 13.021], [-0.689, 3.088, 13.097], [3.872, 3.126, 13.105], [1.622, 7.109, 13.099], [3.987, 0.389, 15.141], [6.294, 4.379, 15.138], [8.612, 0.383, 15.14], [1.636, 4.407, 15.418], [1.64, 7.12, 16.013], [3.978, 3.051, 16.022], [-3.015, 7.09, 15.879], [-0.705, 3.047, 16.02], [-0.733, 5.77, 16.921], [1.634, 1.664, 16.93], [4.002, 5.769, 16.917], [6.298, 1.718, 16.921], [1.625, 7.111, 18.832], [3.971, 3.038, 18.838], [-3.029, 7.088, 18.812], [-0.692, 3.058, 18.84], [-0.658, 5.773, 19.609], [1.67, 1.732, 19.621], [3.994, 5.766, 19.602], [6.348, 1.751, 19.594], [3.753, 0.212, 20.967], [1.539, 4.338, 20.827], [8.474, 0.227, 20.922], [6.121, 4.313, 20.914], [-1.072, 5.52, 22.339], [1.326, 1.36, 22.343], [3.656, 5.48, 22.349], [5.967, 1.428, 22.292], [1.323, 6.841, 22.987], [3.658, 2.797, 22.98], [-3.351, 6.823, 23.217], [-0.984, 2.814, 22.953]]}, "structure_relaxed_in_r2scan": {"lattice_angstrom": [[9.318, 0.0, 0.0], [-4.659, 8.069, 0.0], [-3.292, 1.504, 38.808]], "species": ["Sn", "Sn", "Sn", "Sn", "Pt", "Pt", "Pt", "Pt", "Sn", "Sn", "Sn", "Sn", "N", "N", "N", "N", "N", "N", "N", "N", "N", "Al", "Al", "Al", "Al", "Al", "Al", "Al", "Al", "Al", "N", "N", "N", "N", "N", "N", "N", "N", "N", "Al", "Al", "Al", "Al", "Al", "Al", "Al", "Al", "Al", "N", "N", "N", "N", "N", "N", "N", "N", "N", "Al", "Al", "Al", "Al", "Al", "Al", "Al", "Al", "Al", "N", "N", "N", "N", "N", "N", "N", "N", "N", "Al", "Al", "Al", "Al", "Al", "Al", "Al", "Al", "Al", "N", "N", "N", "N", "N", "N", "N", "N", "N", "Al", "Al", "Al", "Al", "Al", "Al", "Al", "Al", "Al", "N", "N", "N", "N", "N", "N", "N", "N", "N", "Al", "Al", "Al", "Al", "Al", "Al", "Al", "Al", "Al", "N", "N", "N", "N", "N", "N", "N", "N", "N", "Al", "Al", "Al", "Al", "Al", "Al", "Al", "Al", "Al", "N", "N", "N", "N", "N", "N", "N", "N", "N", "Al", "Al", "Al", "Al", "Al", "Al", "Al", "Al", "Al", "N", "N", "N", "N", "N", "N", "N", "N", "N", "Al", "Al", "Al", "Al", "Al", "Al", "Al", "Al", "Al", "Pt", "Pt", "Pt", "Pt", "Sn", "Sn", "Sn", "Sn", "Sn", "Sn", "Sn", "Sn", "Pt", "Pt", "Pt", "Pt", "Sn", "Sn", "Sn", "Sn", "Sn", "Sn", "Sn", "Sn", "Pt", "Pt", "Pt", "Pt", "Sn", "Sn", "Sn", "Sn", "Pt", "Pt", "Pt", "Pt", "Sn", "Sn", "Sn", "Sn"], "cartesian_positions_angstrom": [[0.004, 7.988, -13.836], [2.265, 4.071, -13.851], [-2.274, 4.078, -13.83], [4.674, 8.078, -13.86], [4.648, 5.402, -13.213], [7.021, 1.335, -13.195], [2.331, 1.351, -13.228], [0.003, 5.379, -12.687], [4.673, 2.684, -12.447], [0.004, 2.701, -12.034], [2.328, 6.711, -12.038], [-2.319, 6.722, -12.035], [0.0, 5.38, -10.304], [4.657, 2.69, -10.32], [-1.449, 2.684, -10.244], [1.446, 2.682, -10.252], [1.613, 7.982, -10.25], [-3.059, 5.473, -10.246], [3.059, 5.474, -10.249], [-1.611, 7.982, -10.25], [9.319, 0.0, -10.017], [4.66, 4.561, -9.793], [6.279, 1.754, -9.793], [3.038, 1.754, -9.796], [-1.542, 4.489, -9.707], [0.001, 7.161, -9.71], [1.542, 4.489, -9.709], [-0.001, 1.729, -9.482], [-3.161, 7.204, -9.483], [3.162, 7.206, -9.483], [4.658, 4.493, -7.843], [6.22, 1.788, -7.842], [3.096, 1.788, -7.844], [1.552, 4.483, -7.785], [0.0, 7.171, -7.785], [-1.552, 4.484, -7.782], [0.0, 1.802, -7.63], [-3.097, 7.168, -7.631], [3.097, 7.168, -7.631], [4.658, 2.689, -7.255], [0.0, 5.379, -7.185], [6.193, 0.011, -7.168], [1.571, 2.7, -7.168], [3.106, 5.358, -7.168], [7.746, 2.7, -7.168], [3.124, 0.011, -7.169], [6.212, 5.358, -7.168], [9.318, -0.0, -7.101], [-0.0, -0.0, -5.219], [-1.567, 2.694, -5.266], [-3.11, 5.365, -5.266], [3.116, 0.01, -5.266], [1.567, 2.694, -5.266], [0.0, 5.38, -5.277], [6.201, 0.01, -5.266], [4.658, 2.69, -5.321], [3.109, 5.365, -5.266], [3.1, 7.169, -4.686], [6.202, 1.798, -4.684], [4.659, 4.472, -4.684], [-3.1, 7.17, -4.687], [-0.0, 1.8, -4.686], [-1.554, 4.482, -4.681], [-0.0, 7.174, -4.68], [3.115, 1.798, -4.684], [1.554, 4.482, -4.68], [3.106, 7.173, -2.781], [6.212, 1.793, -2.781], [4.659, 4.483, -2.781], [-3.106, 7.173, -2.781], [0.0, 1.793, -2.781], [-1.553, 4.483, -2.781], [0.0, 7.173, -2.781], [3.106, 1.793, -2.781], [1.553, 4.483, -2.781], [0.0, 0.0, -2.193], [-1.553, 2.69, -2.193], [-3.106, 5.38, -2.193], [3.106, 0.0, -2.193], [1.553, 2.69, -2.193], [0.0, 5.38, -2.193], [6.212, 0.0, -2.193], [4.659, 2.69, -2.193], [3.106, 5.38, -2.193], [0.0, 0.0, -0.294], [-1.553, 2.69, -0.294], [-3.106, 5.38, -0.294], [3.106, 0.0, -0.294], [1.553, 2.69, -0.294], [0.0, 5.38, -0.294], [6.212, 0.0, -0.294], [4.659, 2.69, -0.294], [3.106, 5.38, -0.294], [3.106, 7.173, 0.294], [6.212, 1.793, 0.294], [4.659, 4.483, 0.294], [-3.106, 7.173, 0.294], [0.0, 1.793, 0.294], [-1.553, 4.483, 0.294], [0.0, 7.173, 0.294], [3.106, 1.793, 0.294], [1.553, 4.483, 0.294], [3.106, 7.173, 2.193], [6.212, 1.793, 2.193], [4.659, 4.483, 2.193], [-3.106, 7.173, 2.193], [0.0, 1.793, 2.193], [-1.553, 4.483, 2.193], [0.0, 7.173, 2.193], [3.106, 1.793, 2.193], [1.553, 4.483, 2.193], [0.0, 0.0, 2.781], [-1.553, 2.69, 2.781], [-3.106, 5.38, 2.781], [3.106, 0.0, 2.781], [1.553, 2.69, 2.781], [0.0, 5.38, 2.781], [6.212, 0.0, 2.781], [4.659, 2.69, 2.781], [3.106, 5.38, 2.781], [-0.007, 0.003, 4.685], [-1.555, 2.69, 4.681], [-3.105, 5.372, 4.684], [3.112, 0.002, 4.684], [1.552, 2.699, 4.686], [0.007, 5.375, 4.688], [6.211, 0.001, 4.681], [4.659, 2.689, 4.681], [3.098, 5.375, 4.686], [3.096, 7.165, 5.268], [6.212, 1.793, 5.271], [4.649, 4.48, 5.266], [-3.106, 7.172, 5.238], [0.001, 1.805, 5.266], [-1.543, 4.479, 5.27], [0.009, 7.166, 5.271], [3.103, 1.803, 5.266], [1.552, 4.483, 5.308], [-3.106, 7.172, 7.126], [4.645, 4.481, 7.166], [3.092, 7.162, 7.169], [0.011, 7.163, 7.175], [-1.54, 4.477, 7.174], [3.1, 1.805, 7.165], [6.21, 1.793, 7.173], [0.002, 1.809, 7.167], [1.552, 4.482, 7.244], [6.211, 5.372, 7.688], [9.309, 0.004, 7.676], [3.111, 0.003, 7.687], [6.212, 0.006, 7.778], [4.657, 2.69, 7.763], [7.761, 2.685, 7.775], [3.118, 5.384, 7.818], [-0.012, 5.385, 7.823], [1.553, 2.676, 7.817], [-3.108, 5.402, 9.566], [-4.647, 8.061, 9.548], [-1.574, 8.057, 9.566], [1.556, 8.084, 9.685], [4.649, 2.692, 9.658], [7.758, 2.678, 9.679], [3.145, 5.398, 9.762], [-0.039, 5.399, 9.768], [1.554, 2.644, 9.76], [-3.114, 7.176, 10.038], [4.738, 4.469, 10.298], [3.138, 7.239, 10.288], [-1.635, 4.467, 10.301], [-0.042, 1.728, 10.29], [-0.029, 7.245, 10.298], [3.152, 1.73, 10.295], [1.554, 4.48, 10.328], [6.186, 1.815, 10.378], [4.079, 0.524, 12.444], [6.226, 4.2, 12.437], [8.505, 0.453, 12.45], [1.53, 4.478, 12.776], [-2.996, 7.071, 12.992], [-0.716, 3.074, 13.076], [3.85, 3.121, 13.069], [1.612, 7.124, 13.074], [3.956, 0.349, 15.104], [6.285, 4.386, 15.099], [8.609, 0.361, 15.112], [1.618, 4.392, 15.383], [1.615, 7.11, 15.991], [3.962, 3.019, 15.975], [-3.065, 7.082, 15.89], [-0.734, 3.03, 15.998], [-0.762, 5.762, 16.892], [1.615, 1.659, 16.897], [3.976, 5.743, 16.887], [6.28, 1.709, 16.878], [1.621, 7.104, 18.762], [3.99, 3.018, 18.765], [-3.045, 7.091, 18.755], [-0.697, 3.062, 18.776], [-0.668, 5.768, 19.568], [1.674, 1.743, 19.574], [3.982, 5.725, 19.558], [6.378, 1.712, 19.553], [3.744, 0.217, 20.968], [1.583, 4.34, 20.79], [8.533, 0.226, 20.864], [6.132, 4.311, 20.918], [-1.004, 5.562, 22.296], [1.387, 1.4, 22.314], [3.71, 5.508, 22.322], [6.0, 1.505, 22.263], [1.371, 6.899, 22.897], [3.684, 2.829, 22.925], [-3.307, 6.856, 23.135], [-0.946, 2.841, 22.867]]}}], "notes_on_the_results": {"notes": ["the search could add or remove atoms at the chemical potentials given, as if from a reservoir, and the interface energy includes what that gained; had the two crystals been their only source, with pure elements left over, the same cells would give 2.03 J/m², or less if those elements reacted in turn"]}, "run_times": ["structure search with the learned potential PET-MAD, 2 runs (163 to 214 atoms): 1,399 to 1,452 s each on 16 vCPUs (AMD EPYC).", "r²SCAN relaxation in our DFT code, 2 runs (163 to 214 atoms): 216 to 469 s each on 16 vCPUs (AMD EPYC).", "r²SCAN single point in our DFT code (163 atoms): 285 s on 16 vCPUs (AMD EPYC).", "r²SCAN single point in our DFT code (214 atoms): 261 s on 16 vCPUs (AMD EPYC)."]}